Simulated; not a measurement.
{"subject": "A step of wet etching: the Si–Si bond of Si(SiH₃)F₂–SiH₃, attacked in water by H₂O₂ with HCl, as an oxidant, with 3 further water molecules", "context": "The cluster is a free molecule that stands for one site of silicon, with no lattice to hold it. The etchant is met in the SC-2 clean. Clusters and etchants are crossed systematically, so this needn't be a workable etch, and one step's rate isn't a film's etch rate.", "cluster_smiles": "F[Si:1](F)([SiH3])[SiH3:2]", "etchant_smiles": "[OH:3][OH:4].Cl", "numbered_atoms": "1 is the centre, 2 leaves it, and 3 or an atom like it attacks, and parts from 4. Protons on N, O, S and halogens are free to move, so the names are of the starting forms.", "total_charge": 0, "method": {"search": "A learned potential (OrbMol-v2), with a correction for the solvent that we fitted to DFT, searched at random for the complexes, intermediates and saddles, with protons passing directly or by way of the other molecules. It kept only paths on which the named etchant breaks the named bond, though a water may bind the centre too, and which leave the cluster's other bonds whole. So an attack by another of the molecules, on another bond or on a capping group may be faster. Most of that search ran on a quicker network that we taught to copy the potential, which then refined the lowest. All structures are closed shells, so no path by way of radicals, or of the solid's own electrons and holes, was searched.", "structures_and_vibrations": "B3LYP-D4 in PySCF, in a C-PCM continuum of water with SMD's radii (but at least 2 Å for metals), then converged the lowest candidates, followed each saddle downhill to both its ends by relaxations in short steps, and gave the vibrations, by differences of its forces. Its basis is def2-SVP on H to F, and def2-TZVP on heavier atoms without the main groups' f functions, with diffuse functions on N, chalcogens and halogens. Every structure, vibration and energy here is from DFT or beyond. ", "energies": "Final energies are single points by PySCF, in the def2-TZVPD basis with density fitting, in SMD's continuum of water at 25 °C, with SMD18's radii for Br and I and at least 2 Å for each metal. Elements past Kr have def2's scalar-relativistic core potentials, and there is no other relativity, no spin–orbit coupling and no counterpoise correction. The second continuum is C-PCM, with 1.2 times the van der Waals radii (1.32 Å for H, and at least 2.4 Å for metals) and no surface tensions. The values in a vacuum are on the same structures. There most ions with two or more negative charges don't bind their last electrons, which only the basis holds in. CCSD(T) is a composite estimate of its basis limit in a vacuum, with ωB97M-V's solvation energy added: Hartree–Fock in quadruple zeta, MP2's correlation extrapolated from triple and quadruple zeta (both by PySCF), and Psi4's DLPNO-CCSD(T) less its local MP2 in triple zeta, with its normal cut-offs, but for a tight one on pairs and looser ones on triples. The bases are jun-cc-pV(n+d)Z for H, B to F and Al to Cl, cc-pwCVnZ for the d block, and aug-cc-pwCVnZ less its highest diffuse shell for the heavier p block, with core potentials from Cu on. The d block's outer cores and the heavier p block's d shells are correlated, and other cores are frozen. On 14 small reactions of ours, the local approximation was 0.014 eV (0.6% of their mean size) from canonical CCSD(T) on average, and at most 0.04 eV (3%), and bound every complex a little too weakly.", "charges_and_bond_orders": "Charges, Wiberg's bond orders (both in intrinsic atomic orbitals) and frontier levels are ωB97M-V's in SMD. Atoms are numbered by their lines in that point's own structure, and angles are in degrees.", "free_energies": "A free energy adds to each method's energy the zero-point and thermal terms of a rigid rotor and harmonic oscillator, with Grimme's free-rotor entropy for soft modes, at 1 mol/L. Each state is the lowest arrangement that was found for it, with no symmetry number or entropy of conformers, so values are for one bond. Changes of conformer and of hydrogen bonds, the moves of protons away from an intermediate's centre or within the reactants' and products' complexes, and a metal's uptake of water are all taken to be fast.", "barriers_and_rates": "The barrier is the largest rise in free energy along the path, from the separate reactants, their complex, or any intermediate that is reached before that rise's top. B3LYP-D4, with estimated thermal terms, judges which minima off the path are so reached. But where such a minimum seemed deep enough to raise the barrier, and its way in lay within about 30 kJ/mol of that top, ωB97M-V at 25 °C settles it for all methods. Every method's barrier is along the path that is lowest by ωB97M-V, which needn't be its own lowest. Rates are Eyring's, with no tunnelling or recrossing. The continuum is that of pure water at 25 °C at every temperature, which is a rough stand-in for a hot or concentrated bath, and its own entropy is counted in the energy. Bringing molecules together costs a gas's entropy here, so a barrier from the separate reactants probably grows too fast with temperature, by roughly 15 kJ/mol in 100 K, and these rates give no reliable activation energy."}, "known_errors": "These calculations missed their check against measurements, in every method. On 31 measured rates of molecules in water, ωB97M-V's barriers are 13 kJ/mol (17%) off on average, which is over a hundredfold in rate. It orders 49 of 53 clearly different pairs of molecules' rates rightly, but its differences are about as far off as the measured ones are large. Against 19 etch rates of Si, Ge and their compounds, each taken as one site's barrier, it's 27 kJ/mol (30%) off, and orders only 16 of 21 clear pairs rightly, so it doesn't predict selectivities. Its 22 activation energies are 30 kJ/mol (51%) too low on average. No molecule tested an oxidation, fluoride's attack on Si, or any bond of Si or Ge but Si–O, and nothing tested HfO₂, ZrO₂, a low-k film or any III–V compound but AlN. For Si–Si and Si–H bonds, ωB97M-V's barriers are 4 kJ/mol (5%) off on average against five etch rates of silicon, in baths with no oxidant. In our oxidations by peroxides, ωB97M-V is on average 14 kJ/mol (about 12% of the barrier) above CCSD(T) at 100 highest saddles whose O–O is over 1.7 Å, by up to 49, but on average level with it at 292 shorter ones. So a barrier with a long O–O is probably too high, and its choice between two mechanisms with unlike O–O lengths is unreliable. The products' complex is the lowest oxidised form that was found, which may lie further steps beyond the last saddle. In our own tests, three new searches in place of the one, with an earlier and less thorough way of following them up, moved 102 barriers by 4 kJ/mol (6%) on average, 13 of them by over 10, and by at most 26. Converging and vibrating the structures again in a triple-zeta basis on every atom moved 21 smaller cases' barriers by 1.2 kJ/mol (1.4%) on average, and by at most 4. The forces leave out the grid's response. Adding it, on a finer grid, moved 34 structures' free energies by 0.3 kJ/mol on average (0.4% of a typical barrier), and by at most 3.", "separate_reactants": {"about": "The zero of every level is the cluster alone at 1 mol/L, and the etchant together with its waters at 1 mol/L, each in the continuum. That leaves out the coming together of Cl⁻, H₃O⁺ and H₂O₂ from a dilute bath, whose free energy is +42 kJ/mol by ωB97M-V at 1 mol/L, from three waters round each.", "cluster": {"centre": "Si2", "centre's_charge": 1.17, "centre's_neighbours": [{"atoms": "Si2–Si5", "group": "SiH₃, which leaves", "length_ang": 2.356, "bond_order": 0.94, "charge": 0.35}, {"atoms": "Si2–F1", "group": "F", "length_ang": 1.63, "bond_order": 0.62, "charge": -0.58, "hydrogen_bonds_accepted": 0, "angle_from_the_leaving_atom": 108}, {"atoms": "Si2–F3", "group": "F", "length_ang": 1.63, "bond_order": 0.62, "charge": -0.58, "hydrogen_bonds_accepted": 0, "angle_from_the_leaving_atom": 108}, {"atoms": "Si2–Si4", "group": "SiH₃", "length_ang": 2.356, "bond_order": 0.94, "charge": 0.35, "angle_from_the_leaving_atom": 120}], "highest_filled_eV": -9.652, "lowest_empty_eV": 0.825}, "etchant_with_its_waters": {"molecules": "H₂O₂ + Cl⁻ + H₃O⁺ + 2 H₂O", "highest_filled_eV": -9.955}}, "mechanism": "oxidation in several steps", "lowest_path_found": [{"point": "the reactants' complex", "molecules": "Si₃H₆F₂ + H₂O₂ + Cl⁻ + H₃O⁺ + 2 H₂O", "free_energy_at_25_C_kJ_per_mol": {"ωB97M-V": 18.1, "PBE0-D3(BJ)": 21.1, "r²SCAN-D4": 21.9, "LC-ωPBE-D3(BJ)": 20.4, "ωB97M-V in C-PCM": 26.2}, "energy_without_thermal_terms_by_ωB97M-V_kJ_per_mol": -38.6, "centre": "Si2", "centre's_charge": 1.11, "centre's_neighbours": [{"atoms": "Si2–Si5", "group": "SiH₃, which leaves", "length_ang": 2.353, "bond_order": 0.95, "charge": 0.37}, {"atoms": "Si2–F1", "group": "F", "length_ang": 1.651, "bond_order": 0.59, "charge": -0.56, "hydrogen_bonds_accepted": 2, "angle_from_the_leaving_atom": 110}, {"atoms": "Si2–F3", "group": "F", "length_ang": 1.644, "bond_order": 0.59, "charge": -0.6, "hydrogen_bonds_accepted": 0, "angle_from_the_leaving_atom": 105}, {"atoms": "Si2–Si4", "group": "SiH₃", "length_ang": 2.353, "bond_order": 0.95, "charge": 0.37, "angle_from_the_leaving_atom": 124}]}, {"point": "saddle 1", "what": "Between the two ends of its descents, Si2–O6 forms and H18 moves from O6 to O9.", "unstable_mode_per_cm": "377i", "that_mode_mostly_changes": ["O6–H18", "O9–H18"], "free_energy_at_25_C_kJ_per_mol": {"ωB97M-V": 50.0, "PBE0-D3(BJ)": 49.2, "r²SCAN-D4": 38.8, "LC-ωPBE-D3(BJ)": 49.6, "ωB97M-V in C-PCM": 60.0}, "energy_without_thermal_terms_by_ωB97M-V_kJ_per_mol": -3.2, "note": "By ωB97M-V, with the thermal terms, it lies under a neighbouring minimum, and so is no barrier from that side.", "centre": "Si2", "centre's_charge": 1.14, "centre's_neighbours": [{"atoms": "Si2–Si5", "group": "SiH₃, which leaves", "length_ang": 2.36, "bond_order": 0.91, "charge": 0.33}, {"atoms": "Si2–F1", "group": "F", "length_ang": 1.714, "bond_order": 0.48, "charge": -0.64, "hydrogen_bonds_accepted": 0, "angle_from_the_leaving_atom": 91}, {"atoms": "Si2–F3", "group": "F", "length_ang": 1.675, "bond_order": 0.55, "charge": -0.57, "hydrogen_bonds_accepted": 1, "angle_from_the_leaving_atom": 119}, {"atoms": "Si2–Si4", "group": "SiH₃", "length_ang": 2.353, "bond_order": 0.93, "charge": 0.34, "angle_from_the_leaving_atom": 127}, {"atoms": "Si2–O6", "group": "O(O)", "length_ang": 1.939, "bond_order": 0.4, "charge": -0.45, "hydrogen_bonds_accepted": 1, "angle_from_the_leaving_atom": 87}], "other_changing_bonds": [{"atoms": "O6–H18", "length_ang": 1.244, "bond_order": 0.38}, {"atoms": "O9–H18", "length_ang": 1.176, "bond_order": 0.45}]}, {"point": "intermediate 1", "what": "an adduct", "molecules": "Si₃H₇O₂F₂⁻ + Cl⁻ + 2 H₃O⁺ + H₂O", "free_energy_at_25_C_kJ_per_mol": {"ωB97M-V": 53.6, "PBE0-D3(BJ)": 53.0, "r²SCAN-D4": 42.3, "LC-ωPBE-D3(BJ)": 54.0, "ωB97M-V in C-PCM": 61.9}, "energy_without_thermal_terms_by_ωB97M-V_kJ_per_mol": -4.0, "centre": "Si2", "centre's_charge": 1.15, "centre's_neighbours": [{"atoms": "Si2–Si5", "group": "SiH₃, which leaves", "length_ang": 2.363, "bond_order": 0.9, "charge": 0.32}, {"atoms": "Si2–F1", "group": "F", "length_ang": 1.683, "bond_order": 0.55, "charge": -0.57, "hydrogen_bonds_accepted": 1, "angle_from_the_leaving_atom": 119}, {"atoms": "Si2–F3", "group": "F", "length_ang": 1.726, "bond_order": 0.47, "charge": -0.65, "hydrogen_bonds_accepted": 0, "angle_from_the_leaving_atom": 89}, {"atoms": "Si2–Si4", "group": "SiH₃", "length_ang": 2.354, "bond_order": 0.92, "charge": 0.33, "angle_from_the_leaving_atom": 127}, {"atoms": "Si2–O6", "group": "O(O)", "length_ang": 1.879, "bond_order": 0.45, "charge": -0.48, "hydrogen_bonds_accepted": 1, "angle_from_the_leaving_atom": 87}]}, {"point": "saddle 2", "what": "Between the two ends of its descents, Si5–O6 forms, Si2–Si5 breaks, O6–O7 breaks and H19 moves from O11 to O7.", "unstable_mode_per_cm": "451i", "that_mode_mostly_changes": ["O6–O7", "Si5–O6", "O11–H19"], "free_energy_at_25_C_kJ_per_mol": {"ωB97M-V": 77.0, "PBE0-D3(BJ)": 70.5, "r²SCAN-D4": 40.2, "LC-ωPBE-D3(BJ)": 92.7, "ωB97M-V in C-PCM": 88.0}, "energy_without_thermal_terms_by_ωB97M-V_kJ_per_mol": 26.5, "centre": "Si2", "centre's_charge": 1.25, "centre's_neighbours": [{"atoms": "Si2–Si5", "group": "SiH₃, which leaves", "length_ang": 2.423, "bond_order": 0.76, "charge": 0.34}, {"atoms": "Si2–F1", "group": "F", "length_ang": 1.704, "bond_order": 0.49, "charge": -0.64, "hydrogen_bonds_accepted": 0, "angle_from_the_leaving_atom": 88}, {"atoms": "Si2–F3", "group": "F", "length_ang": 1.654, "bond_order": 0.58, "charge": -0.6, "hydrogen_bonds_accepted": 0, "angle_from_the_leaving_atom": 124}, {"atoms": "Si2–Si4", "group": "SiH₃", "length_ang": 2.353, "bond_order": 0.91, "charge": 0.31, "angle_from_the_leaving_atom": 123}, {"atoms": "Si2–O6", "group": "O(O)", "length_ang": 1.789, "bond_order": 0.53, "charge": -0.51, "hydrogen_bonds_accepted": 1, "angle_from_the_leaving_atom": 76}], "other_changing_bonds": [{"atoms": "Si5–O6", "length_ang": 2.638, "bond_order": 0.13}, {"atoms": "O6–O7", "length_ang": 1.601, "bond_order": 0.79}, {"atoms": "O7–H19", "length_ang": 1.082, "bond_order": 0.55}, {"atoms": "O11–H19", "length_ang": 1.39, "bond_order": 0.28}], "other_imaginary_modes_counted_as_real_per_cm": ["4i"]}, {"point": "the products' complex", "molecules": "Si₃H₆OF₂ + Cl⁻ + H₃O⁺ + 3 H₂O", "free_energy_at_25_C_kJ_per_mol": {"ωB97M-V": -544.2, "PBE0-D3(BJ)": -514.9, "r²SCAN-D4": -530.8, "LC-ωPBE-D3(BJ)": -532.9, "ωB97M-V in C-PCM": -543.4}, "energy_without_thermal_terms_by_ωB97M-V_kJ_per_mol": -599.5, "centre": "Si2", "centre's_charge": 1.61, "centre's_neighbours": [{"atoms": "Si2–Si5", "group": "SiH₃(O), which leaves", "length_ang": 3.177, "bond_order": 0, "charge": 1.03}, {"atoms": "Si2–F1", "group": "F", "length_ang": 1.618, "bond_order": 0.61, "charge": -0.57, "hydrogen_bonds_accepted": 1}, {"atoms": "Si2–F3", "group": "F", "length_ang": 1.624, "bond_order": 0.61, "charge": -0.59, "hydrogen_bonds_accepted": 0}, {"atoms": "Si2–Si4", "group": "SiH₃", "length_ang": 2.335, "bond_order": 0.92, "charge": 0.34}, {"atoms": "Si2–O6", "group": "O(Si)", "length_ang": 1.608, "bond_order": 0.78, "charge": -1.01, "hydrogen_bonds_accepted": 0}]}], "barrier": {"at_25_C_kJ_per_mol": {"ωB97M-V": 77.0, "PBE0-D3(BJ)": 70.5, "r²SCAN-D4": 42.3, "LC-ωPBE-D3(BJ)": 92.7, "ωB97M-V in C-PCM": 88.0}, "range_over_the_methods_kJ_per_mol": 50.4, "that_range_as_percent_of_ωB97M-V's_barrier": 65, "by_ωB97M-V_it_runs": "from the separate reactants to saddle 2", "its_parts_by_ωB97M-V_kJ_per_mol": {"energy_in_a_vacuum": 78.8, "the_continuum": -52.3, "zero_point_energy": -1.0, "thermal_enthalpy": 0.1, "minus_T_times_entropy": 51.4}, "the_same_rise_by_the_structures'_B3LYP-D4_kJ_per_mol": 63.6}, "rates": [{"celsius": 25, "barrier_by_ωB97M-V_kJ_per_mol": 77.0, "log10_of_the_rate_per_second_with_1_mol_per_L_of_etchant_with_its_parts_together": {"ωB97M-V": -0.7, "PBE0-D3(BJ)": 0.4, "r²SCAN-D4": 5.4, "LC-ωPBE-D3(BJ)": -3.4, "ωB97M-V in C-PCM": -2.6}}, {"celsius": 80, "barrier_by_ωB97M-V_kJ_per_mol": 87.1, "log10_of_the_rate_per_second_with_1_mol_per_L_of_etchant_with_its_parts_together": {"ωB97M-V": 0.0, "PBE0-D3(BJ)": 1.0, "r²SCAN-D4": 5.0, "LC-ωPBE-D3(BJ)": -2.3, "ωB97M-V in C-PCM": -1.6}}], "net_reaction": {"about": "That bond's reaction with the neutral reagent, between separate molecules in the continuum with no explicit water, each at 1 mol/L but for water, which is pure. The path's own products may differ from these, as by taking up water. Against eight measured equilibria, ωB97M-V's net reactions are 28 kJ/mol (109%) too favourable for the four in which HF replaces a borate's OH, and 6 (47%) off on average for the rest.", "smiles": "F[Si](F)([SiH3])[SiH3] + OO >> F[Si](F)([SiH3])O[SiH3] + O", "free_energy_at_25_C_kJ_per_mol": {"ωB97M-V": -549.8, "PBE0-D3(BJ)": -523.6, "r²SCAN-D4": -539.0, "LC-ωPBE-D3(BJ)": -538.9, "CCSD(T)": -560.7, "ωB97M-V in C-PCM": -552.3}, "energy_without_thermal_terms_by_ωB97M-V_kJ_per_mol": -565.6}, "starts_in_the_search": 9062, "series": ["Si–SiH₃, with F or SiH₃ on the centre, in which what changes is the number of SiH₃ groups on the centre", "Si(SiH₃)–SiH₃, with H or F on the centre, in which what changes is the number of F groups on the centre", "Si(SiH₃)–SiH₃, with OH or F on the centre, in which what changes is the number of F groups on the centre", "MF₂ with two M′H₃ groups, one of which leaves, in which what changes is the elements M and M′", "Si(SiH₃)F₂–SiH₃ with each etchant"], "structures_ang": {"the separate cluster": ["F 0.910 0.989 1.767", "Si 0.670 0.075 0.439", "F 2.112 -0.649 0.212", "Si 0.292 1.518 -1.384", "Si -0.909 -1.588 0.980", "H 1.452 2.432 -1.536", "H -0.944 2.298 -1.127", "H 0.124 0.700 -2.611", "H -2.196 -0.929 1.316", "H -0.420 -2.374 2.141", "H -1.090 -2.474 -0.197"], "the reactants' complex": ["F 1.416 -0.168 -0.088", "Si 1.332 0.421 1.451", "F 2.740 -0.192 2.039", "Si 1.628 2.756 1.446", "Si -0.362 -0.691 2.645", "O 1.034 1.399 -2.451", "O -0.388 1.199 -2.474", "Cl -1.351 1.633 0.386", "O 0.827 -2.636 -1.438", "O -1.130 -1.320 -2.456", "O -2.865 -0.915 -0.634", "H 0.671 3.386 2.385", "H 1.473 3.314 0.083", "H 3.010 3.045 1.922", "H -1.234 -1.464 1.730", "H 0.285 -1.642 3.592", "H -1.158 0.282 3.429", "H 1.345 0.729 -1.808", "H -0.696 1.473 -1.559", "H -0.367 -1.884 -2.062", "H -0.777 -0.378 -2.556", "H 1.204 -1.999 -0.805", "H -1.859 -1.240 -1.724", "H 0.543 -3.393 -0.900", "H -2.858 -1.595 0.059", "H -2.463 -0.117 -0.212"], "saddle 1": ["F -2.057 -1.933 1.806", "Si -0.696 -1.288 0.988", "F -1.702 -0.627 -0.178", "Si 0.162 -3.409 0.436", "Si -0.143 0.019 2.874", "O 0.787 -0.426 0.085", "O 0.993 -0.897 -1.268", "Cl -0.878 3.685 0.460", "O 1.484 1.887 -0.022", "O 0.184 1.098 -3.004", "O -1.743 1.663 -1.521", "H 1.628 -3.408 0.188", "H -0.110 -4.354 1.552", "H -0.516 -3.946 -0.776", "H -1.340 0.795 3.296", "H 0.993 0.959 2.696", "H 0.204 -0.920 3.975", "H 1.108 0.775 0.039", "H 1.926 -1.183 -1.250", "H 0.834 1.810 -3.116", "H 0.714 2.514 0.157", "H 1.772 2.065 -0.935", "H 0.625 0.407 -2.457", "H -0.923 1.498 -2.173", "H -1.827 0.827 -0.997", "H -1.479 2.391 -0.856"], "intermediate 1": ["F 1.062 -0.388 -1.501", "Si 1.190 -1.225 -0.047", "F 1.926 -2.538 -0.894", "Si 3.157 -0.772 1.163", "Si -0.571 -2.662 0.601", "O 0.249 0.168 0.791", "O 0.950 1.439 0.745", "Cl -3.444 -0.079 -1.634", "O -2.129 0.820 0.856", "O -0.866 1.122 -2.508", "O -0.446 3.050 -0.987", "H 3.832 -2.051 1.516", "H 4.117 0.014 0.337", "H 2.923 -0.026 2.428", "H -1.169 -3.284 -0.612", "H -1.666 -2.041 1.391", "H 0.017 -3.755 1.423", "H -2.619 0.487 0.023", "H 0.032 2.583 -0.259", "H -0.162 0.490 -2.211", "H -2.542 0.388 1.626", "H -1.093 0.506 0.807", "H 1.011 1.678 1.689", "H -1.758 0.700 -2.264", "H -0.741 1.982 -1.890", "H -1.261 3.395 -0.589"], "saddle 2": ["F -2.026 -1.701 2.669", "Si -1.052 -1.153 1.383", "F -2.374 -0.692 0.503", "Si -0.215 -3.252 0.727", "Si 0.071 0.281 2.980", "O 0.056 -0.169 0.380", "O 0.137 -0.599 -1.160", "Cl 2.329 3.261 -1.300", "O -0.240 2.388 -0.234", "O -1.522 1.204 -2.193", "O 2.416 0.194 -1.693", "H -0.389 -4.265 1.802", "H -0.926 -3.757 -0.480", "H 1.234 -3.174 0.401", "H -0.985 0.908 3.821", "H 0.979 1.354 2.503", "H 0.862 -0.652 3.828", "H -0.059 1.484 0.173", "H 1.127 -0.252 -1.423", "H -2.476 1.044 -2.101", "H -0.814 2.160 -1.030", "H 0.664 2.739 -0.599", "H -0.529 0.008 -1.616", "H -1.381 1.462 -3.119", "H 2.667 -0.005 -2.609", "H 2.446 1.185 -1.613"], "the products' complex": ["F -0.875 -0.598 0.598", "Si -1.809 0.127 -0.507", "F -3.281 -0.373 -0.037", "Si -1.448 -0.646 -2.680", "Si -1.278 3.260 -0.469", "O -1.815 1.712 -0.235", "O 0.004 -2.211 2.840", "Cl 1.238 1.038 -1.513", "O 2.184 -1.283 1.797", "O 2.153 -1.810 -0.710", "O 1.828 1.241 1.525", "H -2.682 -1.367 -3.098", "H -0.315 -1.597 -2.713", "H -1.234 0.494 -3.598", "H -0.074 3.508 0.351", "H -1.009 3.502 -1.902", "H -2.375 4.149 -0.016", "H 1.355 -1.688 2.230", "H -0.666 -1.913 2.201", "H 1.847 -0.935 -1.064", "H 1.032 1.561 1.980", "H 2.179 -1.571 0.807", "H -0.062 -3.180 2.844", "H 1.454 -2.438 -0.955", "H 2.041 -0.262 1.769", "H 1.606 1.277 0.559"]}, "run_times": ["search by a learned potential (OrbMol-v2) plus a model of solvation (26 atoms): 675 s on 32 vCPUs (AMD EPYC).", "convergence of saddles, with the descents to their ends, by B3LYP-D4 in C-PCM water, in PySCF, 3 runs (26 atoms): 706 to 1,108 s each on 8 vCPUs (AMD EPYC).", "relaxation of the lowest candidates by B3LYP-D4 in C-PCM water, in PySCF, 3 runs (26 atoms): 297 to 478 s each on 8 vCPUs (AMD EPYC).", "vibrations by B3LYP-D4 in C-PCM water, in PySCF, 5 runs (26 atoms): 905 to 1,819 s each on 16 vCPUs (AMD EPYC, Intel Xeon).", "def2-TZVPD single points in PySCF, in four functionals in SMD water, and in ωB97M-V also in C-PCM and a vacuum, 12 runs (3 to 26 atoms): 18 to 1,684 s each on 4 vCPUs (AMD EPYC).", "search by a learned potential (OrbMol-v2) plus a model of solvation, 3 runs (11 to 15 atoms): 17 to 351 s each on 16 vCPUs (AMD EPYC, Intel Xeon).", "relaxation of the lowest candidates by B3LYP-D4 in C-PCM water, in PySCF, 5 runs (3 to 15 atoms): 17 to 227 s each on 4 vCPUs (AMD EPYC).", "vibrations by B3LYP-D4 in C-PCM water, in PySCF, 5 runs (3 to 15 atoms): 7 to 344 s each on 4 vCPUs (AMD EPYC).", "search by a learned potential (OrbMol-v2) plus a model of solvation, 2 runs (3 to 4 atoms): 10 to 60 s each on 4 vCPUs (AMD EPYC)."]}